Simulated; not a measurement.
{"formula": "NaHSO4", "space_group": "P2_1/c", "property": "large polarons", "method": {"name": "r²SCAN, by Fröhlich's model and Feynman's solution of it, from the band masses, the Born charges and the vibrations at Γ", "program": "dft", "known_error": "In our tests on six simple semiconductors and halides, the electrons' coupling lay within 20% of the value that follows from measurements in five (listed by Devreese, arXiv:cond-mat/0004497) and was half of it in CuCl (whose measured phonon we took from memory), and holes, edges of d or f bands and compounds of Pb, Bi or Po weren't tested."}, "notes": ["Masses are in electron masses, at the polar phonons' energy from each band edge, and α is the Fröhlich coupling. The model leaves out short-range forces, which can trap a carrier whatever its α.", "Here k is in the reciprocal vectors of the cell that is given.", "The remaining notes are on the crystal's structure and ground state.", "The gap in r²SCAN is typically 20 to 30% too narrow, by our tests."], "caution": "Some of these results are doubtful; see the notes after them.", "values": {"electron_frohlich_coupling": 3.25, "electron_polaron_binding_meV": 176, "electron_polaron_mass_m_e": 1.1, "hole_frohlich_coupling": null, "hole_polaron_binding_meV": null, "hole_polaron_mass_m_e": null, "mean_longitudinal_polar_phonon_meV": 52}, "structure": {"cell": {"a": 5.128, "b": 7.522, "c": 9.292, "beta": 113.06}, "sites": [["Na", "4e", 0.0132, 0.0059, 0.2968], ["H", "4e", 0.3885, 0.542, 0.6256], ["S", "4e", 0.4038, 0.2244, 0.0628], ["O", "4e", 0.2291, 0.1237, 0.5607], ["O", "4e", 0.2831, 0.067, 0.1323], ["O", "4e", 0.2983, 0.7447, 0.3349], ["O", "4e", 0.3641, 0.1698, 0.9038]], "relaxed_in": "r²SCAN", "starting_structure": "a calculated one from the Materials Project"}, "ground_state": {"method": "r²SCAN", "program": "dft", "energy_above_hull_meV_per_atom": 0, "magnetic_order": "none"}, "notes_on_the_results": {"notes": ["ε∞ is 2.18 and ε₀ is 4.72, and 1/ε∞ − 1/ε₀, as a mean over directions, is 0.247. The longitudinal polar modes that screen most lie between 24 and 166 meV. One mean stands for them only roughly.", "Electrons, at Γ: the conductivity mass is 0.55, and α uses ⟨√m⟩² = 0.55. Summed over the polar modes, α is 3.25, and with a mean phonon of 52 meV the length √(ħ/2mω) is 11.6 Å. The polaron is bound by 176 meV, and its mass is 1.1.", "Holes, at the zone-boundary point k = (0.5, 0, 0): the conductivity mass is 12, and α uses ⟨√m⟩² = 16. Summed over the polar modes, α is 17.58, and with a mean phonon of 51 meV the length √(ħ/2mω) is 2.2 Å. The polaron is bound by 1820 meV, and its mass is 65000. With the band's anisotropy, the coupling is taken to add to the polaron's mass as α = 23.51 would in a round band. By direction and band, the masses run from about 5.3 to 76 or more, so one mass stands for them only roughly. The polaron's binding and mass are unsure, since so strongly coupled a carrier may well trap itself and hop, which a large polaron's model doesn't describe. None of these numbers for the holes counts as a value, since in r²SCAN another valley at a point near k = (0, 0.24, 0), or a flat stretch of the band, lies within 0.05 eV of their edge, and the model leaves that out."]}, "run_times": {"this_property": ["r²SCAN DFPT Γ-point phonons, permittivity and Born charges with their ground state (28 atoms, 36 k-points, further k-points of its own for the field's response): 54 s on 16 vCPUs (AMD EPYC).", "r²SCAN single point with band energies, 4 runs (28 atoms, 36 k-points): from 5 s (bands at 10 k-points) to 17 s (bands at 105 k-points) on 16 vCPUs (AMD EPYC), summing to 44 s.", "Together these used 26 vCPU-minutes."]}}